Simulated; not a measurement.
{"formula": "Ta2Nb4Ga3C3", "space_group": "C2/c", "property": "relaxed structure and formation energy", "method": {"name": "r²SCAN", "program": "dft", "known_error": "On alloys and other crystals with few anions or none in our tests, it missed measured formation enthalpies by 0.05 eV per atom and volumes by 1.5% on average. Its competing phases and elements may have used any of our builds. Put on one zero, their energies agreed within 0.13 meV per atom in nine of ten, but about one magnetic run in fifty ended in another state."}, "notes": ["A learned potential took the relaxation's first steps, and DFT finished it. No distortion of lower symmetry was looked for, except any that an order of spins or orbitals brings, so the crystal may be unstable against one.", "The values with spin–orbit coupling rest on a further run, with no atom moved. All the others leave it out.", "The hull is built from a list of measured and predicted phases of these elements, in the same method. Most of those were relaxed by a learned potential and then loosely by DFT, which in a few left the potential's cell as it was.", "In our tests the cohesive energies of 22 transition metals missed by 0.4 eV per atom on average, and a compound carries its elements' errors in proportion.", "The states at the Fermi level are averaged over about 0.1 eV.", "A label such as Nb1 counts that element's sites, in the structure's order.", "The formation energy is relative to bcc Ta, bcc Nb, α-Ga and graphite.", "Our list of phases has no other structure of this formula, so none was compared."], "values": {"formation_energy_eV_per_atom": -0.6, "energy_above_hull_meV_per_atom": 4, "cohesive_energy_eV_per_atom": 6.68, "band_gap_eV": 0.0, "states_at_fermi_level_per_eV_per_atom": 0.41, "unenhanced_sommerfeld_coefficient_mJ_per_K2_per_mol_of_atoms": 0.97, "density_g_per_cm3": 9.43, "volume_Å3_per_atom": 14.36, "magnetic_order": "none", "formation_energy_with_spin_orbit_eV_per_atom": -0.6, "band_gap_with_spin_orbit_eV": 0.0, "states_at_fermi_level_with_spin_orbit_per_eV_per_atom": 0.42, "dimensions_of_bonding": 3, "is_polar": false, "nearest_neighbours_Å": {"Ta–C": 2.16, "Nb–C": 2.19, "Ta–Ga": 2.81}, "neighbours": {"Ta": "3 C (1 at 2.16 and 2 at 2.17 Å), 3 Ga at 2.81 Å, 1 Ta at 3.03 Å and 8 Nb (2 at 3.04, 4 at 3.12 and 2 at 3.14 Å)", "Nb1 and Nb2": "3 C at 2.19 Å, 3 Ga at 2.82 Å, 4 Ta at 3.04 to 3.14 Å and 5 Nb at 3.05 to 3.14 Å", "Ga1 and Ga2": "2 Ta at 2.81 Å, 4 Nb at 2.82 Å and 6 Ga at 3.08 to 3.16 Å [anticuboctahedron]", "C1": "2 Ta at 2.17 Å and 4 Nb at 2.19 Å [CTa₂Nb₄ octahedron]", "C2": "2 Ta at 2.16 and 2.17 Å and 4 Nb at 2.19 Å [CTa₂Nb₄ octahedron]"}, "lowest_mixture_of_other_formulas": [{"formula": "TaNb2GaC2", "space_group": "P6_3/mmc", "share_of_atoms": 0.632, "formation_energy_eV_per_atom": -0.666, "structure_is_from": "our own calculations"}, {"formula": "Nb10Ga6C", "space_group": "P-31m", "share_of_atoms": 0.148, "formation_energy_eV_per_atom": -0.494, "structure_is_by_analogy": true}, {"formula": "Nb5Ga13", "space_group": "Cmmm", "share_of_atoms": 0.128, "formation_energy_eV_per_atom": -0.363, "structure_is_from": "the Materials Project"}, {"formula": "Ta2C", "space_group": "P-3m1", "share_of_atoms": 0.092, "formation_energy_eV_per_atom": -0.698, "structure_is_from": "the Materials Project"}], "energy_above_that_mixture_meV_per_atom": 4}, "structure": {"cell": {"a": 9.385, "b": 5.419, "c": 13.909, "beta": 102.99}, "sites": [["Ta", "8f", 0.0544, 0.0841, 0.9109], ["Nb", "8f", 0.1136, 0.4181, 0.0909], ["Nb", "8f", 0.219, 0.4159, 0.4091], ["Ga", "4e", 0, 0.5889, 0.25], ["Ga", "8f", 0.1638, 0.0806, 0.2497], ["C", "4c", 0.25, 0.25, 0], ["C", "8f", 0.0825, 0.2476, 0.5]], "relaxed_in": "r²SCAN", "before_relaxation": {"source": "a calculated one from the Open Quantum Materials Database", "space_group": "C2/c", "cell": {"a": 9.438, "b": 5.451, "c": 13.979, "beta": 103.02}, "sites": [["Ta", "8f", 0.0546, 0.084, 0.9112], ["Nb", "8f", 0.1135, 0.4184, 0.0902], ["Nb", "8f", 0.2191, 0.4159, 0.4098], ["Ga", "4e", 0, 0.5861, 0.25], ["Ga", "8f", 0.1653, 0.0831, 0.2496], ["C", "4c", 0.25, 0.25, 0], ["C", "8f", 0.0821, 0.2464, 0.5]]}}, "notes_on_the_results": {"notes": ["Through its 3 C, Ta shares edges with 1 Ta and 2 Nb, and corners with 1 Ta (Ta–C–Ta 180°) and 8 Nb. Through its 3 C, each Nb shares edges with 1 Ta and 2 Nb, and corners with 4 Ta and 5 Nb (Nb–C–Nb 91 to 180°). That count leaves out Ga.", "The relaxed crystal is itself among the listed phases, one from OQMD.", "No lower state came from starting with parallel or opposed spins."]}, "run_times": {"relaxation_and_ground_state": ["The learned potential PET-MAD, first guess at the structure, which DFT may not use (24 atoms): 11 s on 4 vCPUs (AMD EPYC).", "r²SCAN single point (24 atoms, 30 k-points, spin-polarised): 42 s on 4 vCPUs (Intel Xeon).", "r²SCAN single point, 11 runs: from 18 s (24 atoms, 96 k-points, light settings) to 66 s (24 atoms, 96 k-points, spin-polarised, light settings) on 16 vCPUs, summing to 6.5 min.", "r²SCAN relaxation, 2 runs (24 atoms, 5 steps): 33 s (120 k-points) and 68 s (300 k-points) on 16 vCPUs (Intel Xeon).", "r²SCAN single point with band energies (24 atoms, 144 k-points, bands at 164 k-points): 65 s on 16 vCPUs (Intel Xeon).", "r²SCAN single point with density of states (24 atoms, 54 k-points, 432-point k-mesh for the density of states): 58 s on 16 vCPUs (Intel Xeon).", "r²SCAN+SOC single point with density of states (24 atoms, 54 k-points, 432-point k-mesh for the density of states): 49 s on 16 vCPUs (AMD EPYC).", "Together these used 3.0 vCPU-hours."]}}